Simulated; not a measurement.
{"formula": "Mg2Ag4In", "space_group": "P1", "property": "plasma frequency and Fermi velocity", "method": {"name": "r²SCAN", "program": "The DFT code and BoltzTraP2 26.3.1", "known_error": "In our tests on 28 metals, its plasma frequencies missed the measured ones by 13% in the median and were mostly too high, most of all in the magnets Fe and FeSn, at 1.7 and 2.6 times the measured."}, "notes": ["BoltzTraP2 interpolated the bands from 9842 irreducible k-points. The sums over the Fermi surface are at 300 K, without spin–orbit coupling. The plasma frequency is Drude's, unscreened. All electrons are taken to have one mean free path λ, which isn't calculated. Correlations that make electrons heavier are left out."], "values": {"plasma_frequency_eV": 5.56, "rms_fermi_velocity_1e5_m_per_s": 8.84, "resistivity_times_mean_free_path_1e-16_ohm_m2": 14.7, "lowest_plasma_frequency_eV": 5.32, "highest_plasma_frequency_eV": 5.76, "resistivity_times_mean_free_path_along_best_axis_1e-16_ohm_m2": 13.9, "resistivity_times_mean_free_path_along_worst_axis_1e-16_ohm_m2": 16.1}, "structure": {"cell": {"a": 7.098, "b": 7.139, "c": 7.165, "alpha": 105.61, "beta": 102.92, "gamma": 119.89}, "sites": [["Mg", "1a", 0, 0, 0], ["Mg", "1a", 0.0752, 0.6147, 0.5871], ["Mg", "1a", 0.3888, 0.4654, 0.9749], ["Mg", "1a", 0.5768, 0.7093, 0.5138], ["Ag", "1a", 0.0725, 0.4311, 0.1962], ["Ag", "1a", 0.2083, 0.7576, 0.0168], ["Ag", "1a", 0.2094, 0.2564, 0.4991], ["Ag", "1a", 0.3758, 0.9547, 0.4666], ["Ag", "1a", 0.517, 0.2908, 0.2733], ["Ag", "1a", 0.5579, 0.0734, 0.9007], ["Ag", "1a", 0.8713, 0.7012, 0.2381], ["Ag", "1a", 0.9107, 0.2184, 0.7319], ["In", "1a", 0.6949, 0.4632, 0.7586], ["In", "1a", 0.7188, 0.0199, 0.2711]], "relaxed_in": "r²SCAN", "starting_structure": "a calculated one from the Alexandria database"}, "ground_state": {"method": "r²SCAN", "program": "dft", "energy_above_hull_meV_per_atom": 78, "magnetic_order": "none"}, "notes_on_the_results": {"notes": ["The plasma frequency is 5.76 eV at 15° from c, 5.59 at 19° from b and 5.32 at 19° from the normal to the bc plane, with a root mean square of 5.56. On their own k-mesh, these sums have 0.30 states per eV and atom at the Fermi level.", "The resistivity times λ is 13.9 × 10⁻¹⁶ Ω m² at 14° from the normal to the ab plane, 14.4 at 13° from b and 16.1 at 17° from the normal to the bc plane, with a harmonic mean of 14.7."]}, "run_times": {"this_property": ["r²SCAN single point with band energies, 25 runs (14 atoms, 6×6×6 k-mesh): from 59 s (bands at 686 k-points) to 2.8 min (bands at 549 k-points) on 16 vCPUs, summing to 48 min.", "BoltzTraP2, band interpolation and Boltzmann transport, 3 runs (14 atoms, 7 bands): from 10 s (172 irreducible k-points) to 15 s (1,099 irreducible k-points) on 4 vCPUs (AMD EPYC), summing to 37 s.", "BoltzTraP2, band interpolation and Boltzmann transport, 2 runs (14 atoms, 7 bands): 84 s (3,430 irreducible k-points) and 4.5 min (9,842 irreducible k-points) on 32 vCPUs (AMD EPYC).", "Together these used 16 vCPU-hours."]}}